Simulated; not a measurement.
{"formula": "Sr2MgIrO6", "space_group": "I4/m", "property": "altermagnetism and spin splitting", "method": {"name": "r²SCAN", "program": "dft", "known_error": "Its classing of a given order agreed with a second analysis for all 137 antiferromagnets in our tests, so it is as sure as the calculated order and structure."}, "notes": ["These values belong to the calculated collinear order, which may well not be the real one, and another order would have others.", "The values leave out spin–orbit coupling.", "The remaining notes are on the crystal's structure and ground state.", "The magnetic orders were compared without spin–orbit coupling, which is strong on Ir, and can change which is lowest.", "r²SCAN can choose the wrong magnetic order, or give one to a crystal that really has none."], "caution": "The crystal's structure or ground state is in some doubt; see the notes after the results.", "values": {"is_altermagnet": false, "largest_spin_moment_within_a_sphere_μB": 1.11}, "structure": {"cell": {"a": 5.554, "c": 7.935}, "sites": [["Sr", "4d", 0, 0.5, 0.25], ["Mg", "2a", 0, 0, 0], ["Ir", "2b", 0, 0, 0.5], ["O", "4e", 0, 0, 0.2575], ["O", "8h", 0.2241, 0.2913, 0]], "relaxed_in": "r²SCAN", "starting_structure": "a calculated one from the Open Quantum Materials Database"}, "ground_state": {"method": "r²SCAN", "program": "dft", "energy_above_hull_meV_per_atom": 0, "magnetic_order": "antiferromagnetic", "kind_of_order_is_decided_in_this_method": false}, "notes_on_the_results": {"notes": ["In the calculated order, spins are parallel out to 5.55 Å, and opposed in all of the Ir–Ir pairs at 5.58 Å and in none at 7.85 Å. The real crystal's pattern can be another.", "It isn't an altermagnet, since a translation takes one spin's atoms to the other's, which makes the two spins' bands the same at every k-point. None of the orders that were searched is one.", "The remaining notes are on the crystal's structure and ground state.", "The crystal's relaxation began in space group R-3 with 10 atoms in the primitive cell, and didn't keep that symmetry, though it ended within 0.03 Å of some that it had lacked.", "The magnetic order is undecided, since the states that were compared may fill their orbitals differently.", "Without a U, the gap in r²SCAN of a compound with moments on an open d shell can be several times too narrow."]}}